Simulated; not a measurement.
{"property": "core-level binding energies and their shifts (XPS)", "surface": "bare β-Ga₂O₃(010)", "species": "SiHMe3 (trimethylsilane), after a reaction on the surface. It is split into C3H9Si (bonded to the surface's O) and H (bonded to the surface's Ga). Within the adsorbate 1 Si–H bond opened. Within the slab 2 Ga–O bonds opened and 2 Ga–O bonds formed.", "structure_from": "r²SCAN+rVV10 in our DFT code relaxed it, after a search with a learned potential. That search was for the whole adsorbate and met this product on the way, so other products may lie lower, and the barrier to it wasn't calculated. In that functional it lies at -3.05 eV from the clean slab and the free adsorbate.", "series": ["Core levels of the products of the adsorption of trimethylsilyl compounds, Me3SiX, on bare β-Ga₂O₃(010), changing the group X", "Core levels of the products of the adsorption of the methylsilanes on bare β-Ga₂O₃(010), changing the number of methyl groups", "Core levels of the products of the adsorption of SiHMe3 on bare oxides, changing the oxide", "Core levels of the products of the adsorption of SiHMe3 on β-Ga₂O₃(010), changing how the surface is ended"], "slab": "The slab was cut from the bulk crystal, with 6 planes, of which the lowest 2 are held. Its back is bare and relaxed. Here its cell has 48 Ga, 72 O, Si, 10 H and 3 C in all, on 1.37 nm², which makes 0.73 of the added species per nm². The clean face is metastable, as a rearranged form of a slab of 120 atoms lies about 1.2 eV lower in r²SCAN+rVV10.", "definition": "A binding energy is the energy that takes one electron out of that atom's core shell, with the other electrons relaxed and the nuclei held, as in the main line of an X-ray photoelectron spectrum (XPS). It counts from the clean face's vacuum level, with the substrate's own lines held where they are on the clean face, as spectra are aligned in practice. A measured spectrum counts from the sample's Fermi level, and so lies several eV lower, so it's the distances between the lines here, the substrate's included, that compare with one. A shift is this line less the other, so that a positive one is a higher binding energy. Its initial-state part is the change in the depth of the shell's Kohn–Sham level without a hole, and its final-state part is the rest, which is negative where the hole is better screened. Satellites, multiplets and vibrations are left out.", "method": "Plane-wave PAW DFT in VASP 6.6.1, in r²SCAN, HSE06 and PBEsol, all on that one structure, with a cutoff of 450 eV, real-space projectors, Gaussian smearing of 0.05 eV, the Γ point, and the Coulomb kernel cut off across the vacuum. The PAW files are Ga_d, O, Si_GW, H and C. Each energy is the difference of two self-consistent total energies, with and without the hole (ΔSCF). The hole is spherical and has no spin, and the rest of the core is frozen. The runs have no spin. The electron leaves the slab. Our own classical correction turns the thin slab, with a hole in every cell, into a thick solid with one hole. It treats the hole as a charge in a layered dielectric (after Komsa and Pasquarello, Phys. Rev. Lett. 110, 095505, 2013), whose permittivity is the slab's own answer to a field in r²SCAN. With a hole the bands' fillings are held, with few or no empty bands, so VASP's warnings of too few bands and of their order are expected. The energy is minimised until a step gains under 3 meV, or for at most 16 steps (twice, if those still gain over 30), in PBEsol from the ground state's orbitals, and then in each other functional from the last one's. That aims at the state which grows out of the ground state, though where the hole pulls an empty level down, electrons can drift into it. Charges are Bader's, from critic2, and count the hole's own. They're only a rough guide to a shift, since a hole makes its atom's basin swell, and the border between two atoms of one element moves easily. So a species' gain of Bader electrons overstates what the hole draws from the slab, most of all where its atom is bonded to the surface. A bond here is a distance within about 0.4 Å of the sum of two covalent radii. For H that is 0.3 Å, so a line's fragment may be named without an H that bridges to the surface.", "scale": "The calculation gives only differences, so each functional is made to match one measured line of each element, which no shift depends on: Si 2p3/2 at 107.1 eV in SiH4 gas (our estimate from the 107.3 eV that Ozaki et al., 2016 give for Si 2p, which we take for the doublet's centre); C 1s at 290.84 eV in CH4 gas (as given by Wang and Chong, 2025); O 1s at 539.9 eV in H2O gas (as given by Ozaki et al., 2016); Ga 2p3/2 at 1116.4 eV from the Fermi level in gallium (as given by the X-Ray Data Booklet), with HSE06 made to match r²SCAN on GaMe3 gas instead. ", "known_errors": "Our lab check was on OH, water and small molecules on oxides, half of them on TiO₂. r²SCAN missed 14 measured shifts between two lines of one element in one sample by 0.30 eV on average, or 11% of their mean size (HSE06 by 0.31 eV and PBEsol by 0.29 eV), and by 1.1 at most, and had the right sign in 14 of the 14 of 0.2 eV or more. It missed 4 distances between lines of unlike elements by 0.34 eV on average, or 0.16% (HSE06 by 0.26 eV and PBEsol by 0.53 eV), and by 0.5 at most. That met our own marks. It had no case like this one, with such a species on this sort of substrate, so these values' errors may be larger. The scale of Ga is set in a metallic crystal, and carries over to other materials less well. On such scales r²SCAN's binding energies of gases were off from measurements by -0.1 to +0.1 eV for Sn, -1.2 to -0.3 eV for Ti, -1.1 to -0.3 eV for Cr, +0.3 to +0.4 eV for Fe and +0.2 to +0.9 eV for Co (at most 0.3%), and no other element was tested. A distance between such a line and another element's has that error too, and shifts between like compounds should be surer. On the molecules by which we chose the PAW files, r²SCAN's shifts differed on average from those of all-electron PySCF, whose whole core relaxes, by 0.18 eV for Si (7%; 6 molecules; 0.11 eV in the final-state part alone), 0.05 eV for C (1%; 10 molecules; 0.03 eV in the final-state part alone), 0.03 eV for O (2%; 8 molecules; 0.05 eV in the final-state part alone) and 0.04 eV for Ga (2%; 4 molecules; 0.29 eV in the final-state part alone). In tests on a few insulators and semiconductors, a line moved by 0.03 eV on average and 0.16 at most with the holes twice as far apart, at the same coverage (21 holes, in PBEsol); by 0.03 eV on average and 0.10 at most with a thicker slab (9 holes, in PBEsol); by 0.01 eV on average and 0.08 at most with a finer k-mesh (15 holes, in PBEsol); by 0.03 eV on average and 0.13 at most with a cutoff of 600 eV and exact projectors (9 holes, in r²SCAN). Between our thin slabs of one compound, the distance of the substrate's own lines from each other varies by up to about 0.4 eV (0.7 in SrTiO₃). No shift of a surface species from a free molecule was checked against measurements, and such a one also has the error of the face's vacuum level. The lines are for this coverage, and include the field of the species in the other cells. In three PBEsol tests outside metals, a quarter of the coverage moved a line by 0.14 to 0.37 eV, or 14 to 27% of the species' change to the vacuum level. A line also depends on its structure: bonds 0.02 Å shorter moved one molecule's Hf 4f by 0.22 eV.", "not_calculated": "The lines of 1 further sort of atom in or beside the species.", "substrate": {"about": "Its own lines are of a hole on one atom near the clean slab's middle, which is only 4 Å under its outermost atoms, moved by their initial-state shifts to the mean of that element's atoms there.", "binding_energy_eV": {"Ga 2p3/2": {"r²SCAN": 1123.11, "HSE06": 1123.21, "PBEsol": 1122.89}, "O 1s": {"r²SCAN": 536.34, "HSE06": 536.29, "PBEsol": 536.42}}, "standard_deviation_of_those_atoms'_levels_in_r²SCAN_eV": {"Ga": 0.11, "O": 0.21}, "electronic_permittivity_in_the_slab's_middle_in_r²SCAN": 3.9, "change_of_the_vacuum_level_from_the_clean_face's_in_r²SCAN_eV": -0.54}, "lines": [{"line": "Si 2p3/2", "atom": "Si1", "which_is": "Si in C3H9Si, bonded to 3 C, and to O of the surface", "atoms_like_it_with_itself": 1, "bond_lengths_ang": {"C": [1.85, 1.86, 1.86], "surface O": [1.7]}, "height_over_the_clean_face's_outermost_heavy_atom_ang": 2.6, "binding_energy_eV": {"r²SCAN": 106.55, "HSE06": 106.58, "PBEsol": 106.52}, "shifts": [{"from": "free SiHMe3's Si bonded to H and 3 C", "eV": {"r²SCAN": 0.59, "HSE06": 0.6, "PBEsol": 0.52}, "initial-state_part_in_r²SCAN_eV": 1.52, "final-state_part_in_r²SCAN_eV": -0.93}], "in_r²SCAN": {"bader_charge_without_and_with_the_hole_e": [2.88, 2.18], "species'_gain_of_bader_electrons_with_the_hole": 0.23, "correction_for_the_hole's_images_already_included_eV": 2.65}}, {"line": "C 1s", "atom": "C2", "which_is": "C in C3H9Si, bonded to 3 H and Si", "atoms_like_it_with_itself": 3, "bond_lengths_ang": {"H": [1.09, 1.09, 1.1], "Si": [1.86]}, "height_over_the_clean_face's_outermost_heavy_atom_ang": 3.1, "binding_energy_eV": {"r²SCAN": 289.76, "HSE06": 289.79, "PBEsol": 289.79}, "shifts": [{"from": "free SiHMe3's C bonded to 3 H and Si", "eV": {"r²SCAN": -0.16, "HSE06": -0.15, "PBEsol": -0.19}, "initial-state_part_in_r²SCAN_eV": 0.78, "final-state_part_in_r²SCAN_eV": -0.94}], "in_r²SCAN": {"bader_charge_without_and_with_the_hole_e": [-0.78, -1.41], "species'_gain_of_bader_electrons_with_the_hole": 0.09, "range_of_the_like_atoms'_initial-state_shifts_from_this_one_eV": [-0.17, 0.13], "correction_for_the_hole's_images_already_included_eV": 2.71}}, {"line": "O 1s", "atom": "O3", "which_is": "surface O bonded to 2 Ga, and to Si of the species", "atoms_like_it_with_itself": 1, "bond_lengths_ang": {"Ga": [1.92, 1.97], "species Si": [1.7]}, "height_over_the_clean_face's_outermost_heavy_atom_ang": 0.9, "binding_energy_eV": {"r²SCAN": 537.39, "HSE06": 537.36, "PBEsol": 537.45}, "shifts": [{"from": "the substrate's own line", "eV": {"r²SCAN": 1.05, "HSE06": 1.07, "PBEsol": 1.03}, "initial-state_part_in_r²SCAN_eV": 0.78, "final-state_part_in_r²SCAN_eV": 0.27}], "in_r²SCAN": {"bader_charge_without_and_with_the_hole_e": [-1.44, -0.87], "correction_for_the_hole's_images_already_included_eV": 2.42}}, {"line": "Ga 2p3/2", "atom": "Ga4", "which_is": "surface Ga bonded to H and 3 O", "atoms_like_it_with_itself": 1, "bond_lengths_ang": {"H": [1.53], "O": [1.79, 1.92, 2.02]}, "height_over_the_clean_face's_outermost_heavy_atom_ang": -0.2, "binding_energy_eV": {"r²SCAN": 1122.69, "HSE06": 1122.7, "PBEsol": 1122.54}, "shifts": [{"from": "the substrate's own line", "eV": {"r²SCAN": -0.41, "HSE06": -0.51, "PBEsol": -0.36}, "initial-state_part_in_r²SCAN_eV": -0.3, "final-state_part_in_r²SCAN_eV": -0.11}], "in_r²SCAN": {"bader_charge_without_and_with_the_hole_e": [1.6, 1.98], "correction_for_the_hole's_images_already_included_eV": 2.22}}, {"line": "Ga 2p3/2", "atom": "Ga5", "which_is": "surface Ga bonded to 5 O", "atoms_like_it_with_itself": 1, "bond_lengths_ang": {"O": [1.86, 1.88, 1.91, 1.97, 2.1]}, "height_over_the_clean_face's_outermost_heavy_atom_ang": -1.7, "binding_energy_eV": {"r²SCAN": 1123.16, "HSE06": 1123.27, "PBEsol": 1122.95}, "shifts": [{"from": "the substrate's own line", "eV": {"r²SCAN": 0.05, "HSE06": 0.05, "PBEsol": 0.06}, "initial-state_part_in_r²SCAN_eV": 0.05, "final-state_part_in_r²SCAN_eV": 0.0}], "in_r²SCAN": {"bader_charge_without_and_with_the_hole_e": [1.93, 2.32], "correction_for_the_hole's_images_already_included_eV": 2.13}}, {"line": "Ga 2p3/2", "atom": "Ga6", "which_is": "surface Ga bonded to 4 O", "atoms_like_it_with_itself": 2, "bond_lengths_ang": {"O": [1.79, 1.85, 1.86, 1.97]}, "height_over_the_clean_face's_outermost_heavy_atom_ang": -0.1, "binding_energy_eV": {"r²SCAN": 1123.17, "HSE06": 1123.27, "PBEsol": 1122.99}, "shifts": [{"from": "the substrate's own line", "eV": {"r²SCAN": 0.07, "HSE06": 0.05, "PBEsol": 0.1}, "initial-state_part_in_r²SCAN_eV": 0.02, "final-state_part_in_r²SCAN_eV": 0.05}], "in_r²SCAN": {"bader_charge_without_and_with_the_hole_e": [1.9, 2.29], "range_of_the_like_atoms'_initial-state_shifts_from_this_one_eV": [0.0, 0.09], "correction_for_the_hole's_images_already_included_eV": 2.25}}], "agreement_of_the_functionals": {"shifts_whose_sign_they_agree_on": 4, "shifts_whose_sign_they_disagree_on": 0, "other_shifts_within_0.1_eV_of_zero_in_one_or_more": 2, "their_mean_span": "0.06 eV, or 16% of the shifts' mean size"}, "clean_face's_top_atoms'_binding_energies_in_r²SCAN_eV": ["O bonded to 2 Ga, 0.0 Å deep: 535.48", "Ga bonded to 3 O, 0.4 Å deep: 1123.61", "O bonded to 3 Ga, 0.0 Å deep: 536.66", "Ga bonded to 4 O, 0.4 Å deep: 1123.31", "Ga bonded to 6 O, 1.5 Å deep: 1123.10", "O bonded to 4 Ga, 1.7 Å deep: 536.50", "Ga bonded to 4 O, 1.5 Å deep: 1122.93", "O bonded to 3 Ga, 1.7 Å deep: 536.18"], "structure": {"about": "In Å, with z along the outward normal. The atoms with lines are numbered, and the rest of the species and the slab's nearest atoms follow.", "cell_ang": [[11.595, 0.0, 0.0], [-2.913, 11.854, 0.0], [0.0, 0.0, 23.0]], "atoms": ["Si1 0.00 0.00 0.00", "C2 -0.64 -1.68 0.50", "O3 0.10 -0.02 -1.70", "Ga4 0.01 4.11 -2.77", "Ga5 -1.75 1.74 -4.26", "Ga6 -1.19 -1.13 -2.69", "H -1.62 -1.89 0.06", "H -0.76 -1.74 1.58", "H 0.05 -2.47 0.18", "C -1.17 1.34 0.53", "H -2.07 1.32 -0.09", "H -0.73 2.33 0.42", "H -1.46 1.20 1.57", "C 1.75 0.28 0.57", "H 2.17 1.20 0.14", "H 1.79 0.38 1.66", "H 2.40 -0.56 0.30", "H 0.03 3.06 -1.67", "O -2.83 -1.81 -2.44", "O -0.08 5.88 -2.60", "O 0.07 -2.49 -2.78", "O -1.38 -0.14 -4.25", "O -2.67 1.74 -2.64", "O -2.91 1.75 -5.75", "O 1.24 3.82 -4.22", "Ga 1.81 0.07 -2.56", "O -1.39 3.67 -4.16", "O -0.23 1.91 -5.70", "O 2.90 1.46 -2.53", "O 1.22 -0.26 -4.28", "Ga -1.63 1.73 -7.18", "Ga -4.33 1.27 -2.93", "Ga 0.06 3.87 -5.76", "Ga -0.01 6.79 -4.11", "Ga -1.47 -1.19 -5.77", "Ga -3.94 -1.99 -3.88", "O 2.62 -1.71 -2.59", "Ga 2.80 4.78 -4.03", "Ga 1.44 -2.15 -4.23", "Ga -2.95 4.75 -4.05", "Ga -4.49 0.80 -5.78"]}, "run_times": ["the ground state of a slab in VASP, in PBEsol and then r²SCAN and then HSE06, with its answer to a field (134 atoms): 3,879 s on 16 vCPUs (AMD EPYC).", "a core hole of a slab in VASP, in PBEsol and then r²SCAN and then HSE06, 6 runs (134 atoms): 1,727 to 2,886 s each on 16 vCPUs (AMD EPYC, Intel Xeon)."]}